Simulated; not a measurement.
{"series": "A free film of monoclinic (P2₁/c) Hf0.5Zr0.5O2 with (-111) faces, 6 layers of cations thick, at its crystal's own lattice, with both faces ended alike", "what_changes": "the ending", "about": "These values are gathered from the members' own records, and the series may have further members that aren't given here. A pair of members is compared in the methods that have both. The methods disagree on it if two put it in opposite orders, each by more than any stated margin, and it's otherwise too close to tell if one is within that margin. Signs are counted likewise. A percentage is null where the mean size is within the margin. Agreement between methods doesn't show that they're right.", "quantities": [{"quantity": "the film's gap, in eV", "methods_and_checks": [{"for": ["bare"], "about": "Single points, in VASP unless another code is named, on r²SCAN+rVV10 structures that the learned potential PET-MAD searched, at 0 K with static nuclei. One-shot HSE06 is HSE06's energy and levels on r²SCAN+rVV10's orbitals, without self-consistency. The crystals' ionisation energies in HSE06, one-shot or self-consistent, against 9 from photoemission on oxides and GaN: 7% off on average (our mark is 10%), and 3 are too large in size; the changes between them are 71% off (mark 50%), and 24 of 27 go the right way. This missed our marks. A search with twice the effort, from another seed, found a lower form, by over 0.02 J/m², in 0 of 40 bare films that keep their phase. The largest gain was 0.00 J/m², or 0% of their mean surface energy. The records give the forms so found, but a film with no such start may have missed as much. One-shot gaps are wider than self-consistent ones by 10% in TiO2, 32% in CeO2, and within 5% of them in our other compounds that had both."}, {"for": ["2 × (H2O taken up) on each face"], "about": "Single points, in VASP unless another code is named, on r²SCAN+rVV10 structures that the learned potential PET-MAD searched, at 0 K with static nuclei. One-shot HSE06 is HSE06's energy and levels on r²SCAN+rVV10's orbitals, without self-consistency. The crystals' ionisation energies in HSE06, one-shot or self-consistent, against 9 from photoemission on oxides and GaN: 7% off on average (our mark is 10%), and 3 are too large in size; the changes between them are 71% off (mark 50%), and 24 of 27 go the right way. This missed our marks. A search with twice the effort, from another seed, found a lower form, by over 0.02 J/m², in 3 of 34 films with an ending or moved ions that keep their phase. The largest gain was 0.09 J/m², or 8% of their mean surface energy. The records give the forms so found, but a film with no such start may have missed as much. With hydrogen on the faces, the levels depend on which of several nearly tied arrangements is lowest. In 33 of our first 94 watered films with several forms, those within 0.1 eV of each other differed by over 0.5 eV in the vacuum's step, and by up to 1.9 eV, or 30% of an ionisation energy. One-shot gaps are wider than self-consistent ones by 10% in TiO2, 32% in CeO2, and within 5% of them in our other compounds that had both."}], "members": [{"member": "bare", "r²SCAN+rVV10": 3.95, "one-shot HSE06": 5.15}, {"member": "2 × (H2O taken up) on each face", "r²SCAN+rVV10": 4.31, "one-shot HSE06": 5.49}], "agreement": {"margin": 0.05, "one-shot HSE06 against r²SCAN+rVV10": {"on_each_member's_sign": {"agree": 2, "disagree": 0}, "on_each_pair's_order": {"agree": 1, "disagree": 0}, "mean_difference": 1.19, "mean_absolute_difference_as_percent_of_the_mean_size": 28.8, "mean_absolute_difference_in_changes_between_members_as_percent_of_their_mean_size": 5.6}}}, {"quantity": "the crystal's ionisation energy through the film's faces, as their mean, in eV", "methods_and_checks": [{"for": ["bare"], "about": "Single points, in VASP unless another code is named, on r²SCAN+rVV10 structures that the learned potential PET-MAD searched, at 0 K with static nuclei. One-shot HSE06 is HSE06's energy and levels on r²SCAN+rVV10's orbitals, without self-consistency. The crystals' ionisation energies in HSE06, one-shot or self-consistent, against 9 from photoemission on oxides and GaN: 7% off on average (our mark is 10%), and 3 are too large in size; the changes between them are 71% off (mark 50%), and 24 of 27 go the right way. This missed our marks. A search with twice the effort, from another seed, found a lower form, by over 0.02 J/m², in 0 of 40 bare films that keep their phase. The largest gain was 0.00 J/m², or 0% of their mean surface energy. The records give the forms so found, but a film with no such start may have missed as much. One-shot gaps are wider than self-consistent ones by 10% in TiO2, 32% in CeO2, and within 5% of them in our other compounds that had both."}, {"for": ["2 × (H2O taken up) on each face"], "about": "Single points, in VASP unless another code is named, on r²SCAN+rVV10 structures that the learned potential PET-MAD searched, at 0 K with static nuclei. One-shot HSE06 is HSE06's energy and levels on r²SCAN+rVV10's orbitals, without self-consistency. The crystals' ionisation energies in HSE06, one-shot or self-consistent, against 9 from photoemission on oxides and GaN: 7% off on average (our mark is 10%), and 3 are too large in size; the changes between them are 71% off (mark 50%), and 24 of 27 go the right way. This missed our marks. A search with twice the effort, from another seed, found a lower form, by over 0.02 J/m², in 3 of 34 films with an ending or moved ions that keep their phase. The largest gain was 0.09 J/m², or 8% of their mean surface energy. The records give the forms so found, but a film with no such start may have missed as much. With hydrogen on the faces, the levels depend on which of several nearly tied arrangements is lowest. In 33 of our first 94 watered films with several forms, those within 0.1 eV of each other differed by over 0.5 eV in the vacuum's step, and by up to 1.9 eV, or 30% of an ionisation energy. One-shot gaps are wider than self-consistent ones by 10% in TiO2, 32% in CeO2, and within 5% of them in our other compounds that had both."}], "members": [{"member": "bare", "r²SCAN+rVV10": 7.21, "one-shot HSE06": 7.94}, {"member": "2 × (H2O taken up) on each face", "r²SCAN+rVV10": 6.57, "one-shot HSE06": 7.31}], "agreement": {"margin": 0.05, "one-shot HSE06 against r²SCAN+rVV10": {"on_each_member's_sign": {"agree": 2, "disagree": 0}, "on_each_pair's_order": {"agree": 1, "disagree": 0}, "mean_difference": 0.735, "mean_absolute_difference_as_percent_of_the_mean_size": 10.7, "mean_absolute_difference_in_changes_between_members_as_percent_of_their_mean_size": 1.6}}}, {"quantity": "the mean surface stress, in N/m", "methods_and_checks": [{"for": ["bare"], "about": "Single points, in VASP unless another code is named, on r²SCAN+rVV10 structures that the learned potential PET-MAD searched, at 0 K with static nuclei. One-shot HSE06 is HSE06's energy and levels on r²SCAN+rVV10's orbitals, without self-consistency. It hasn't been checked against measurements. A search with twice the effort, from another seed, found a lower form, by over 0.02 J/m², in 0 of 40 bare films that keep their phase. The largest gain was 0.00 J/m², or 0% of their mean surface energy. The records give the forms so found, but a film with no such start may have missed as much."}, {"for": ["2 × (H2O taken up) on each face"], "about": "Single points, in VASP unless another code is named, on r²SCAN+rVV10 structures that the learned potential PET-MAD searched, at 0 K with static nuclei. One-shot HSE06 is HSE06's energy and levels on r²SCAN+rVV10's orbitals, without self-consistency. It hasn't been checked against measurements. A search with twice the effort, from another seed, found a lower form, by over 0.02 J/m², in 3 of 34 films with an ending or moved ions that keep their phase. The largest gain was 0.09 J/m², or 8% of their mean surface energy. The records give the forms so found, but a film with no such start may have missed as much."}], "members": [{"member": "bare", "r²SCAN+rVV10": 2.99}, {"member": "2 × (H2O taken up) on each face", "r²SCAN+rVV10": 1.98}]}]}